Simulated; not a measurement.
{"formula": "WMo2Br12", "space_group": "P-31m", "property": "Bader charges", "method": {"name": "r²SCAN+U+rVV10 (U = 3 eV on W and 2.7 eV on Mo), with Bader's analysis of the density", "program": "our DFT code", "known_error": "In our tests on over 100 crystals, our DFT code's and VASP's mean charges of an element differed by 0.01 e in the median, and by about 0.3 e at most, in perchlorates, where our DFT code's match a calculation with all the electrons."}, "notes": ["Sites are numbered by element in the order of the structure's list, and are given only where an element's atoms differ by 0.05 e or more.", "A Bader charge is not an oxidation state: in a salt it's usually smaller, and in an alloy it also counts how the atoms share the space.", "Our own script averages the atoms' charges, and gives any maximum of the density on a bond between two like atoms of a non-metal or metalloid to those atoms.", "The values leave out spin–orbit coupling.", "The remaining notes are on the crystal's structure and ground state.", "r²SCAN+U+rVV10 can choose the wrong magnetic order, or give one to a crystal that really has none."], "caution": "The crystal's structure or ground state is in some doubt; see the notes after the results.", "structure": {"cell": {"a": 6.486, "c": 12.058}, "sites": [["W", "1a", 0, 0, 0], ["Mo", "2d", "1/3", "2/3", 0.5], ["Br", "6k", 0.3104, 0, 0.1174], ["Br", "6k", 0.342, 0, 0.6262]], "relaxed_in": "r²SCAN+U+rVV10 (U = 3 eV on W and 2.7 eV on Mo)", "starting_structure": "a calculated one, made by putting other elements into a structure from the Materials Project or the Crystallography Open Database and relaxing it with the learned potential PET-OMat"}, "values": {"mean_charges_e": {"W": 2.13, "Mo": 1.53, "Br": -0.43}, "charges_of_unlike_sites_e": {"Br1": -0.36, "Br2": -0.5}, "mean_basin_volumes_Å3": {"W": 12.5, "Mo": 15.1, "Br": 33.1}}, "ground_state": {"method": "r²SCAN+U+rVV10", "program": "our DFT code", "energy_above_hull_meV_per_atom": 2, "magnetic_order": "antiferromagnetic"}, "notes_on_the_results": {"notes": ["The remaining notes are on the crystal's structure and ground state.", "A U works against bonds between atoms of Mo or W, and favours moments in their place. In this crystal, atoms of Mo or W have moments, and their polyhedra share edges or faces. Not all such neighbours really bond. But if these do, their moments, their couplings and the gap may be false, and a form with shorter bonds may be more stable.", "The gap in r²SCAN+U+rVV10 may be too narrow, but a U on Mo or W can also open a gap in a crystal that is really a metal."]}, "run_times": {"this_property": ["Our DFT code, r²SCAN+U+rVV10 single point with Bader charges (15 atoms, 108 k-points, spin-polarised): 55 s on 16 vCPUs (Intel Xeon)."]}}